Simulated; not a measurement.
{"formula": "In2BP3O12", "space_group": "P6_3/m", "property": "relaxed structure and ground state", "method": {"name": "MS2", "program": "VASP 6.6.1", "in_general": "The crystal is relaxed with density functional theory in VASP, a plane-wave PAW code, using MS2, a meta-GGA functional, with spin. DFT starts from a learned potential's guess (PET-MAD or PET-OMat) where that lies near the starting structure, and from the starting structure too where the guess goes far. A few collinear magnetic orders are tried wherever a moment survives, and the relaxation keeps the starting symmetry unless such an order lowers it. All this is at 0 K, for perfectly ordered crystals, without zero-point energy, spin–orbit coupling, a Hubbard U or long-range dispersion forces. VASP gives the energies, forces and stresses, and our own optimiser moves the atoms and the cell, with the stress corrected for the finite cutoff. In our tests, runs on one structure settled in states up to 0.17 eV per atom apart, and volumes were up to 8% too small."}, "values": {"volume_Å3_per_atom": 12.58, "density_g_per_cm3": 3.85, "formation_energy_eV_per_atom": -2.168, "band_gap_eV": 4.51, "least_direct_gap_eV": 4.51, "magnetic_order": "none"}, "structure": {"cell": {"a": 8.19, "c": 7.798}, "sites": [["In", "4f", "1/3", "2/3", 0.0436], ["B", "2a", 0, 0, 0.25], ["P", "6h", 0.3491, 0.0413, 0.25], ["O", "6h", 0.0638, 0.1886, 0.25], ["O", "6h", 0.1244, 0.5133, 0.25], ["O", "12i", 0.1536, 0.7366, 0.5863]], "relaxed_in": "MS2", "starting_structure": "a measured one from the Crystallography Open Database", "before_relaxation": {"space_group": "P6_3/m", "cell": {"a": 8.17, "c": 7.737}, "sites": [["In", "4f", "1/3", "2/3", 0.0442], ["B", "2a", 0, 0, 0.25], ["P", "6h", 0.3506, 0.0417, 0.25], ["O", "6h", 0.0611, 0.188, 0.25], ["O", "6h", 0.1251, 0.5137, 0.25], ["O", "12i", 0.1539, 0.7338, 0.5866]]}}, "measured": ["Measured at an unlisted temperature: a = 8.170 Å and c = 7.737 Å (Zhang et al., Journal of Solid State Chemistry, 2010; COD 1563587). The relaxed volume is 1.3% larger. In the measured cell, the relaxed fractional coordinates put every atom within 0.03 Å of its measured place."], "notes_on_the_results": {"notes": ["Relaxed In₂BP₃O₁₂: space group P6_3/m, 36 atoms in the primitive cell, 12.58 Å³ per atom, 3.85 g/cm³", "Neighbours: In has 6 O (3 at 2.09 and 3 at 2.22 Å) [InO₆ octahedron, angles 73 to 98°]. B has 3 O at 1.36 Å. P has 4 O (2 at 1.51, 1 at 1.55 and 1 at 1.59 Å). O1 has 1 B at 1.36 Å and 1 P at 1.59 Å (B–O–P 133°). O2 has 1 P at 1.55 Å and 2 In at 2.22 Å. O3 has 1 P at 1.51 Å and 1 In at 2.09 Å (P–O–In 141°). The shortest In–In distance is 3.22 Å.", "Formation energy: −2.168 eV per atom, from tetragonal In (space group I4/mmm), α-rhombohedral B (space group R-3m), black P (space group Cmce; measured enthalpies usually start from red P or else from white P, which lies higher) and O₂ molecules.", "Magnetism: no moments survive from a start with parallel spins.", "Band gap (MS2): 4.51 eV, direct, at Γ."]}, "run_times": {"this_calculation": ["The learned potential PET-MAD, first guess at the structure, which DFT may not use (36 atoms): 11 s on 4 vCPUs (AMD EPYC).", "VASP, MS2 single point (36 atoms, 3×3×3 k-mesh, spin-polarised, light settings): 20 min on 4 vCPUs (AMD EPYC).", "VASP, MS2 single point (36 atoms, 4×4×4 k-mesh): 4.0 min on 16 vCPUs (AMD EPYC).", "The learned potential PET-OMat, finite-difference Hessian to precondition DFT's relaxation (36 atoms): 14 s on 4 vCPUs (AMD EPYC).", "VASP, MS2 relaxation (36 atoms, 3×3×3 k-mesh, 3 steps): 8.5 min on 16 vCPUs (AMD EPYC).", "VASP, MS2 single point with band energies (36 atoms, 3×3×3 k-mesh, bands at 51 k-points): 18 min on 16 vCPUs (AMD EPYC).", "Together these used 9.6 vCPU-hours."]}}